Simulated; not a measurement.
{"material": "amorphous SiO₂/largely crystalline HfO₂ with an oxide layer of 50% Nb and 50% Zr, at 10.9×10¹⁴ cations/cm²", "family": "thinner and thicker dipole layers between amorphous silica and largely crystalline hafnia", "design": {"dopant": "Zr", "codopant": "Nb", "share": 50, "cations": 12}, "added_cations_1e14_per_cm2": {"Nb": 5.44, "Zr": 5.44}, "method": "Learned potentials made this structure. NEP89 quenched the two films, and PET-MAD relaxed them, and then, with every mass set to 25 u, melted the middle of the stack at 5000 K, held it at 3200 K for 4.5 ps, cooled it to 1400 K in 9 ps and then to 100 K, and relaxed it. r²SCAN at 500 eV (PAW, Γ point, dipole correction) then relaxed it for up to 12 steps, towards 0.12 eV/Å. Atoms tagged 0 stayed where the potentials put them, and those tagged 2 moved as one body. The undoped stacks' and crystalline oxides' values were calculated beforehand in the DFT code, with the same PAW files. A threshold shift is the vacuum step of a blank, which is the same stack with a layer of HfO₂, less this stack's. The blank's layer has as many cations as this one. What HSE06 adds to the blank is taken from a blank with eight. No cell was tested for whether bonds still join the silica to the hafnia.", "check_against_measurements": "At this dose the method failed its check. With La, Al and Y, mean shifts from the blank were 0.37 V off, where predicting no shift gives 0.29, though the three came out in the measured order. From the stack with no layer, which wasn't the check's zero, they were 0.20 V off. The measured values were interpolated or scaled from other doses, and the other elements and quantities are unchecked at this one. No measured shift was compared for Nb. No measured shift was compared for Zr.", "limits": "There is no silicon channel, gate metal or fixed charge, and the layer was put at the interface by hand. The potentials have no explicit long-range electrostatics. PET-MAD's energies favour large dipoles more than r²SCAN's do, so it probably exaggerates differences between layers. The slab's free faces can set its gap. The melt's height is fixed by an assumed volume for each oxide, which the added thickness mostly repeats.", "note": "This is one small glass. Its step scatters from glass to glass by 0.6 to 1.2 V, depending on the layer, so only the mean of many is a prediction. A state's shares are as the DFT code divides it among the atoms, and another division would give other shares.", "zero_of_the_shifts": "The blank only adds HfO₂ to HfO₂, which should shift nothing, yet its vacuum step lies 0.41 ± 0.05 V from that of the stack with no layer, for an unknown cause. So the zero of these shifts is unsure by about that much, and those from the blank were mostly more negative than the measured ones. This layer's mean shift is negative from the blank and positive from the stack with no layer, so the calculation doesn't show which way it moves a threshold.", "threshold_shift_of_all_cells_V": {"mean": -0.252, "standard_error": 0.07, "cells": 127, "mean_from_the_stack_with_no_layer": 0.148}, "r2SCAN": {"vacuum_step_hafnia_less_silica_eV": -2.544, "slab_gap_eV": 3.231, "highest_filled_state_shares": {"O": 0.95, "Si": 0.03, "Hf": 0.0, "Nb": 0.0, "Zr": 0.02}, "lowest_empty_state_shares": {"O": 0.33, "Si": 0.0, "Hf": 0.06, "Nb": 0.61, "Zr": 0.0}, "threshold_shift_V": 0.789, "largest_force_left_eV_per_angstrom": 0.124, "dopants": {"Nb": {"effective_coordination_number": 4.42, "oxygen_bond_angstrom": 1.91, "share_of_its_oxygens_on_Si": 0.11, "share_of_its_oxygens_on_Hf": 0.64}, "Zr": {"effective_coordination_number": 5.08, "oxygen_bond_angstrom": 2.067, "share_of_its_oxygens_on_Si": 0.5, "share_of_its_oxygens_on_Hf": 0.46}}, "Si_O_Si_bridges": 39, "oxygens_on_one_Si": 18, "O_O_bonds": 0}, "structure_from_the_learned_potentials": {"cell_angstrom": [10.5, 10.5, 31.0], "elements": "O Si O Si O O O O O O Si O Si O O O O Si O Si O O O Si O O Si O O O O Si Si Si O O Si O Si O O O O O O O Si Si Si O Si O Si Si O Si O O O O Si O Si Si O O O O O O Si O O Hf O O Hf Hf Hf Hf O Hf O O Hf O Hf Hf Hf Hf O Hf O O O Hf O O Hf Hf O O O O O O O O O O O Hf Hf O O O O O Hf O Hf Hf O Hf Hf O O O Hf O O O O O O O Hf O O O O O O O O Nb Zr Nb O Nb O O O Nb O O O O O O O O Zr Nb O O O Zr O O O O Nb Zr O O O O Zr Zr O O O", "tags": "011100111010010010100100011001100000111000110001110100000111101111111011211212222112122221111221122112222122121211212221211211122221121111121211111111111111111111111111111111111111111", "positions_angstrom": [[3.092, 1.121, 7.618], [9.474, 8.601, 11.531], [5.248, 5.625, 9.947], [9.746, 1.381, 14.64], [2.183, 6.984, 5.826], [3.866, 6.94, 7.867], [1.694, 2.4, 9.345], [9.75, 8.211, 9.96], [1.565, 3.95, 11.469], [9.058, 6.115, 8.536], [3.163, 10.159, 10.731], [5.565, 9.463, 7.459], [1.804, 0.98, 8.583], [0.351, 6.096, 10.663], [3.583, 2.873, 5.804], [0.832, 9.074, 6.465], [8.246, 1.809, 10.595], [8.568, 6.41, 7.025], [1.96, 10.27, 9.644], [7.041, 9.083, 8.021], [3.903, 4.361, 8.101], [0.19, 0.045, 14.452], [1.005, 6.893, 8.138], [4.42, 4.039, 6.586], [9.868, 6.897, 6.136], [8.45, 1.225, 15.616], [4.836, 3.544, 13.474], [9.535, 0.22, 5.457], [8.294, 2.97, 8.086], [8.984, 10.127, 11.604], [0.295, 1.572, 11.358], [8.001, 0.454, 5.99], [0.483, 0.132, 6.192], [3.167, 1.306, 6.012], [6.786, 10.088, 5.252], [8.024, 4.979, 6.403], [1.777, 5.544, 11.226], [5.77, 7.772, 11.532], [6.033, 4.693, 11.024], [7.524, 7.674, 7.267], [7.779, 2.079, 5.811], [0.487, 0.898, 7.638], [6.971, 9.061, 9.618], [6.944, 4.568, 16.049], [7.997, 10.326, 7.519], [5.934, 3.531, 6.793], [3.774, 6.914, 6.223], [8.415, 3.139, 9.682], [0.764, 2.905, 10.549], [2.843, 9.344, 12.113], [7.532, 3.424, 6.735], [4.384, 9.403, 9.991], [3.947, 5.738, 8.974], [5.308, 9.598, 5.862], [4.627, 8.132, 5.511], [0.841, 7.464, 6.614], [4.285, 0.281, 5.445], [7.187, 4.056, 10.115], [9.073, 1.771, 13.208], [5.987, 10.315, 11.874], [9.244, 1.186, 11.7], [4.343, 5.45, 5.758], [10.324, 6.816, 9.319], [5.801, 9.159, 10.75], [6.786, 5.37, 12.283], [1.675, 5.249, 15.2], [2.394, 6.184, 12.55], [2.722, 5.834, 9.967], [7.291, 1.546, 18.095], [1.712, 0.873, 5.38], [4.829, 10.106, 18.505], [5.047, 3.655, 11.844], [3.664, 3.156, 23.742], [4.149, 6.828, 18.281], [7.617, 4.446, 22.007], [8.864, 8.402, 25.696], [6.519, 1.326, 20.255], [10.161, 3.151, 25.324], [2.25, 8.403, 24.223], [4.913, 3.151, 25.326], [6.385, 10.151, 23.934], [6.413, 1.277, 15.864], [2.195, 3.171, 17.063], [8.914, 6.65, 23.738], [3.425, 10.394, 21.579], [8.864, 1.404, 25.696], [10.161, 6.65, 25.324], [10.162, 10.15, 25.325], [7.498, 1.401, 24.221], [10.308, 7.026, 18.193], [3.016, 8.415, 22.022], [3.928, 3.12, 21.6], [9.36, 3.359, 17.229], [8.913, 10.15, 23.739], [3.615, 8.404, 25.7], [0.583, 4.294, 16.439], [2.99, 0.21, 14.3], [3.615, 4.908, 25.7], [2.249, 4.904, 24.225], [3.767, 6.553, 21.588], [3.832, 7.162, 16.348], [0.805, 4.902, 25.746], [3.615, 1.404, 25.699], [8.865, 4.903, 25.697], [1.136, 6.653, 23.935], [6.049, 7.427, 17.76], [8.915, 3.152, 23.738], [6.058, 8.4, 25.744], [10.417, 3.234, 19.825], [6.386, 3.151, 23.935], [5.799, 10.271, 14.727], [4.912, 10.15, 25.325], [1.244, 4.784, 20.198], [7.756, 8.544, 22.002], [6.057, 1.401, 25.747], [8.04, 2.774, 20.071], [1.136, 3.152, 23.937], [1.136, 10.153, 23.936], [7.499, 4.901, 24.221], [8.566, 7.888, 18.556], [2.248, 1.403, 24.225], [9.575, 6.854, 21.755], [2.507, 1.529, 22.162], [7.498, 8.402, 24.221], [7.193, 8.243, 19.941], [2.484, 4.919, 22.038], [10.211, 1.254, 21.73], [3.664, 10.153, 23.741], [4.912, 6.651, 25.324], [6.385, 6.651, 23.934], [3.664, 6.654, 23.74], [10.338, 8.759, 21.725], [5.476, 6.86, 20.29], [0.807, 8.402, 25.748], [2.402, 0.502, 16.984], [4.951, 1.254, 21.601], [9.293, 3.102, 21.636], [5.026, 4.912, 21.817], [10.316, 4.886, 21.827], [0.807, 1.401, 25.748], [7.64, 1.316, 22.092], [6.057, 4.9, 25.746], [8.186, 10.259, 20.08], [5.537, 3.236, 20.087], [9.402, 5.946, 16.683], [9.172, 10.23, 21.718], [5.445, 8.4, 15.802], [1.536, 9.413, 13.57], [0.432, 2.465, 15.179], [9.085, 2.15, 18.484], [0.966, 5.273, 18.165], [0.229, 6.665, 20.114], [1.901, 8.074, 14.661], [6.564, 4.988, 20.499], [0.963, 8.516, 17.732], [10.362, 0.717, 18.331], [2.122, 10.404, 20.046], [2.81, 3.367, 19.928], [4.502, 4.909, 18.004], [7.975, 6.471, 20.69], [2.859, 6.314, 19.84], [4.832, 7.723, 14.03], [6.695, 7.109, 13.097], [7.444, 5.975, 16.897], [7.087, 7.304, 15.355], [5.719, 10.12, 17.155], [3.675, 8.988, 18.434], [4.664, 0.72, 13.045], [5.877, 2.313, 13.98], [4.552, 2.168, 16.353], [9.925, 3.64, 9.982], [8.432, 7.741, 12.393], [1.487, 10.202, 18.317], [3.948, 3.07, 18.145], [4.658, 4.945, 14.214], [0.367, 8.589, 12.361], [3.622, 1.074, 11.359], [3.47, 2.65, 13.726], [3.159, 6.353, 14.377], [2.593, 1.886, 15.4], [4.55, 1.145, 18.943], [7.166, 5.141, 18.711], [5.696, 9.73, 19.888]]}, "structure_after_r2SCAN": {"cell_angstrom": [10.5, 10.5, 31.0], "elements": "O Si O Si O O O O O O Si O Si O O O O Si O Si O O O Si O O Si O O O O Si Si Si O O Si O Si O O O O O O O Si Si Si O Si O Si Si O Si O O O O Si O Si Si O O O O O O Si O O Hf O O Hf Hf Hf Hf O Hf O O Hf O Hf Hf Hf Hf O Hf O O O Hf O O Hf Hf O O O O O O O O O O O Hf Hf O O O O O Hf O Hf Hf O Hf Hf O O O Hf O O O O O O O Hf O O O O O O O O Nb Zr Nb O Nb O O O Nb O O O O O O O O Zr Nb O O O Zr O O O O Nb Zr O O O O Zr Zr O O O", "tags": "011100111010010010100100011001100000111000110001110100000111101111111011211212222112122221111221122112222122121211212221211211122221121111121211111111111111111111111111111111111111111", "positions_angstrom": [[3.092, 1.121, 7.618], [9.395, 8.564, 11.599], [5.276, 5.694, 9.901], [9.72, 1.619, 14.576], [2.183, 6.984, 5.826], [3.866, 6.94, 7.867], [1.654, 2.365, 9.404], [9.799, 8.166, 10.062], [1.504, 3.896, 11.524], [9.058, 6.115, 8.536], [3.174, 10.116, 10.682], [5.565, 9.463, 7.459], [1.804, 0.98, 8.583], [0.342, 6.017, 10.636], [3.583, 2.873, 5.804], [0.832, 9.074, 6.465], [8.177, 1.756, 10.558], [8.568, 6.41, 7.025], [1.978, 10.249, 9.603], [7.041, 9.083, 8.021], [3.903, 4.361, 8.101], [0.518, 0.551, 14.466], [1.005, 6.893, 8.138], [4.42, 4.039, 6.586], [9.868, 6.897, 6.136], [8.576, 1.436, 15.713], [4.784, 3.768, 13.428], [9.535, 0.22, 5.457], [8.294, 2.97, 8.086], [8.848, 10.07, 11.538], [0.214, 1.52, 11.415], [8.001, 0.454, 5.99], [0.483, 0.132, 6.192], [3.167, 1.306, 6.012], [6.786, 10.088, 5.252], [8.024, 4.979, 6.403], [1.754, 5.477, 11.216], [5.75, 7.744, 11.52], [6.004, 4.697, 10.95], [7.524, 7.674, 7.267], [7.779, 2.079, 5.811], [0.487, 0.898, 7.638], [6.997, 9.018, 9.616], [6.964, 4.68, 15.941], [7.997, 10.326, 7.519], [5.934, 3.531, 6.793], [3.774, 6.914, 6.223], [8.361, 3.099, 9.673], [0.701, 2.855, 10.593], [2.671, 9.211, 11.946], [7.532, 3.424, 6.735], [4.41, 9.374, 9.977], [3.947, 5.738, 8.974], [5.308, 9.598, 5.862], [4.627, 8.132, 5.511], [0.841, 7.464, 6.614], [4.285, 0.281, 5.445], [7.076, 3.956, 10.039], [8.89, 1.657, 13.186], [6.04, 10.316, 11.818], [9.143, 1.113, 11.665], [4.343, 5.45, 5.758], [10.328, 6.797, 9.323], [5.824, 9.123, 10.729], [6.849, 5.315, 12.173], [1.658, 5.671, 15.203], [2.337, 6.191, 12.522], [2.734, 5.738, 9.986], [7.112, 1.715, 17.875], [1.712, 0.873, 5.38], [4.647, 10.299, 18.349], [4.928, 3.748, 11.783], [3.426, 3.313, 23.536], [4.059, 6.979, 18.155], [7.445, 4.598, 21.781], [8.626, 8.56, 25.49], [6.352, 1.487, 20.057], [9.923, 3.308, 25.118], [2.012, 8.561, 24.018], [4.675, 3.309, 25.12], [6.147, 10.309, 23.728], [6.379, 1.503, 15.859], [2.098, 3.332, 16.705], [8.675, 6.808, 23.532], [3.247, 10.554, 21.382], [8.626, 1.562, 25.49], [9.923, 6.808, 25.118], [9.924, 10.308, 25.119], [7.26, 1.559, 24.015], [10.254, 7.164, 18.026], [2.802, 8.577, 21.825], [3.765, 3.263, 21.406], [9.323, 3.598, 17.158], [8.675, 10.308, 23.533], [3.377, 8.562, 25.494], [0.5, 4.549, 16.209], [3.126, 0.378, 14.048], [3.377, 5.066, 25.494], [2.011, 5.062, 24.019], [3.552, 6.721, 21.389], [3.874, 7.337, 16.219], [0.567, 5.059, 25.54], [3.377, 1.562, 25.493], [8.627, 5.061, 25.491], [0.898, 6.811, 23.729], [5.982, 7.672, 17.724], [8.677, 3.309, 23.532], [5.82, 8.558, 25.538], [10.311, 3.285, 19.672], [6.148, 3.308, 23.73], [5.898, 10.488, 14.639], [4.674, 10.308, 25.119], [1.08, 4.853, 20.01], [7.434, 8.832, 21.828], [5.819, 1.559, 25.541], [7.952, 2.809, 19.815], [0.898, 3.309, 23.731], [0.898, 10.311, 23.73], [7.261, 5.059, 24.015], [8.483, 7.945, 18.363], [2.01, 1.56, 24.019], [9.42, 6.872, 21.567], [2.317, 1.684, 21.954], [7.26, 8.56, 24.015], [7.019, 8.397, 19.652], [2.276, 5.086, 21.837], [9.99, 1.314, 21.598], [3.426, 10.31, 23.535], [4.674, 6.808, 25.118], [6.147, 6.809, 23.728], [3.426, 6.812, 23.534], [10.092, 8.815, 21.573], [5.28, 7.028, 20.131], [0.569, 8.559, 25.542], [2.384, 0.731, 16.797], [4.767, 1.416, 21.422], [9.116, 3.147, 21.424], [4.816, 5.082, 21.648], [10.136, 4.951, 21.652], [0.569, 1.558, 25.542], [7.44, 1.483, 21.878], [5.819, 5.058, 25.54], [8.027, 10.353, 19.818], [5.445, 3.394, 19.974], [9.353, 6.119, 16.491], [8.928, 10.284, 21.512], [5.433, 8.619, 15.688], [1.599, 9.582, 13.458], [0.241, 2.906, 14.877], [8.986, 2.232, 18.207], [0.863, 5.379, 18.012], [0.074, 6.747, 19.946], [2.015, 8.342, 14.632], [6.357, 5.173, 20.342], [0.872, 8.666, 17.526], [10.326, 0.85, 18.083], [1.948, 10.557, 19.85], [2.693, 3.527, 19.722], [4.396, 5.067, 17.884], [7.754, 6.709, 20.581], [2.696, 6.494, 19.633], [4.812, 7.974, 13.924], [6.603, 7.004, 13.087], [7.412, 6.106, 16.787], [7.008, 7.407, 15.295], [5.587, 10.302, 17.036], [3.499, 9.176, 18.245], [4.87, 0.897, 12.947], [5.853, 2.557, 13.903], [4.614, 2.361, 16.256], [9.858, 3.591, 10.048], [8.354, 7.671, 12.427], [1.448, 10.343, 18.089], [3.774, 3.215, 17.866], [4.813, 5.264, 14.028], [0.172, 8.738, 12.605], [3.621, 1.004, 11.378], [3.36, 3.032, 13.794], [3.171, 6.58, 14.271], [2.268, 1.954, 15.081], [4.371, 1.337, 18.788], [7.054, 5.318, 18.59], [5.498, 9.902, 19.726]]}, "run_times": ["melt and quench of 2 cells with the learned potential PET-MAD, 64 runs (183 atoms): 2,606 to 5,944 s each on 4 vCPUs (AMD EPYC, Intel Xeon).", "r²SCAN relaxation, 127 runs (183 atoms): 111 to 763 s each on 16 vCPUs (AMD EPYC, Intel Xeon).", "HSE06 single point, 4 runs (183 atoms): 611 to 882 s each on 16 vCPUs (AMD EPYC, Intel Xeon)."]}